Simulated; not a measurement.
{"formula": "LiSb2F7", "space_group": "Pnma", "property": "orbital make-up of the electronic states", "method": {"name": "r²SCAN+rVV10, with Löwdin's projections of the states", "program": "our DFT code", "known_error": "In our tests on 61 crystals, our DFT code and VASP agreed within 0.05 eV on a centre and 1 point on a share nine times in ten, but another choice of orbitals often changes a share by 10 to 60% of itself, and typically moves a centre by 0.1 eV, or by 0.3 for an early metal's d and 0.7 for a metal's p."}, "notes": ["Our DFT code projects the states on free atoms' orbitals, made orthogonal by Löwdin's method, and our own script averages over energy, so counts and shares are approximate.", "A shell's centre is the mean energy of the middle 80% of its filled states, over all its element's atoms, and its marks are the means around their 10% and 90% points. Its count includes its share of the bonds, so a formally empty shell has one too.", "What a shell has below the lowest energy that is counted, as in the 2s bands of N, O and F, is left out, so its count can be short.", "Energies are from the valence-band top, and states are counted down to −12 eV, or −17 for Sb 5s. A shell may have gaps between its marks, so its centre is a mean and needn't be a level. Weight in a distant band can pull a mark far out, and the centre too.", "The shares of the highest filled and the lowest empty state are means over any states that are degenerate with them. Those within 0.3 eV can differ, since a flatter band nearby can outweigh that state.", "The rest of the states lies in shells that aren't named, such as most elements' outer s, or in no orbital, as between the atoms. Most metals' empty p shells aren't projected on, so their neighbours' counts and shares take in part of that weight.", "These states are calculated without spin–orbit coupling, which would split Sb 5p.", "The remaining notes are on the crystal's structure and ground state.", "The gap of a halide in r²SCAN+rVV10 is typically 25 to 35% too narrow, by our tests."], "caution": "The crystal's structure or ground state is in some doubt; see the notes after the results.", "values": {"filled_shells": {"Sb 5s": {"electrons_per_atom": 1.6, "centre_eV": -4.93, "lower_mark_eV": -8.4, "upper_mark_eV": -0.2}, "Sb 5p": {"electrons_per_atom": 1.2, "centre_eV": -3.67, "lower_mark_eV": -5.3, "upper_mark_eV": -0.4}, "F 2p": {"electrons_per_atom": 5.6, "centre_eV": -3.29, "lower_mark_eV": -5.6, "upper_mark_eV": -1.9}}, "shares_within_0.3_eV_of_the_valence_band_top_percent": {"F 2p": 48, "Sb 5s": 35, "Sb 5p": 16, "the rest": 1}, "shares_within_0.3_eV_of_the_conduction_band_bottom_percent": {"Sb 5p": 73, "F 2p": 11, "Sb 5s": 1, "the rest": 15}, "shares_of_the_highest_filled_state_percent": {"F 2p": 47, "Sb 5s": 36, "Sb 5p": 16, "the rest": 1}, "shares_of_the_lowest_empty_state_percent": {"Sb 5p": 73, "F 2p": 9, "Sb 5s": 1, "the rest": 17}}, "structure": {"cell": {"a": 8.516, "b": 14.351, "c": 4.631}, "sites": [["Li", "4c", 0.0821, 0.25, 0.1449], ["Sb", "8d", 0.1086, 0.5992, 0.2864], ["F", "4c", 0.4087, 0.25, 0.6259], ["F", "8d", -0.0058, 0.6567, 0.6022], ["F", "8d", 0.1495, -0.0019, 0.5974], ["F", "8d", 0.1978, 0.153, 0.9432]], "relaxed_in": "r²SCAN+rVV10", "starting_structure": "a calculated one from the Materials Project"}, "ground_state": {"method": "r²SCAN+rVV10", "program": "our DFT code", "energy_above_hull_meV_per_atom": 0, "magnetic_order": "none"}, "notes_on_the_results": {"notes": ["The remaining notes are on the crystal's structure and ground state.", "Learned potentials relaxed some other structures of this formula and put them higher, and DFT didn't calculate them, so one may still be lower."]}, "run_times": {"this_property": ["Our DFT code, r²SCAN+rVV10 single point with density of states (40 atoms, 54 k-points, 336-point k-mesh for the density of states): 91 s on 16 vCPUs (AMD EPYC)."]}}